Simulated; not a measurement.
{"formula": "La2Ir2Si", "space_group": "C2/c", "property": "electric field gradients and quadrupole couplings", "method": {"name": "r²SCAN", "program": "dft", "known_error": "These runs use's own PAW data, which differ from the ground state's."}, "notes": ["The gradients are for atoms at rest. Vzz is the tensor's principal value of largest size. A coupling is the size of eQVzz/h, for the isotope's tabulated quadrupole moment Q (Stone, IAEA, INDC(NDS)-0833, 2021).", "Spin–orbit coupling is left out, which can move the gradients at and beside Ir. In our tests it moved some heavy elements' by next to nothing, and Bi's in Bi₂Se₃ by over half."], "caution": "Some of these results are doubtful; see the notes after them.", "structure": {"cell": {"a": 9.921, "b": 5.814, "c": 7.757, "beta": 103.7}, "sites": [["La", "8f", 0.1515, 0.1359, 0.1487], ["Ir", "8f", 0.1245, 0.3642, 0.5092], ["Si", "4e", 0, 0.598, 0.25]], "relaxed_in": "r²SCAN", "starting_structure": "a calculated one from the Alexandria database"}, "values": {"sites": {"La": {"Vzz_1e21_V_per_m2": -16.9, "asymmetry": 0.91, "isotope": "139La", "quadrupole_coupling_size_MHz": 84.4, "highest_NQR_line_MHz": 16.5}, "Ir": {"Vzz_1e21_V_per_m2": 44.1, "asymmetry": 0.41, "Vzz_axis": "at 85° to its shortest bond (to Si)", "isotope": "191Ir", "quadrupole_coupling_size_MHz": 869, "highest_NQR_line_MHz": 446}, "Si": {"Vzz_1e21_V_per_m2": -2.16, "asymmetry": 0.46}}}, "ground_state": {"method": "r²SCAN", "program": "dft", "energy_above_hull_meV_per_atom": 56, "magnetic_order": "none"}, "notes_on_the_results": {"notes": ["By Löwdin's projections in the DFT code, Ir's d orbitals hold 8.08 electrons, and dxy + dx²−y² − (dxz + dyz)/2 − dz² is −0.15, with z along the axis of Vzz. These counts move charge from anions to cations, so they compare only between sites with like neighbours, and to about 0.03 electron. A positive imbalance makes Vzz more positive, but uneven p orbitals, which aren't counted, often outweigh it.", "The gradient at Ir is less sure than the known error says.", "At La and Si, a coarser mesh of k-points may change the gradient by up to a quarter, or by 0.04 × 10²¹ V/m² where it is small.", "Where the asymmetry is near 1, Vzz's sign and axis say little."]}, "run_times": {"this_property": ["r²SCAN single point with electric field gradients (10 atoms, 1,764 k-points): 1.9 min on 16 vCPUs (Intel Xeon).", "r²SCAN single point with electric field gradients on a coarser k-mesh as a check (10 atoms, 945 k-points): 2.3 min on 4 vCPUs (Intel Xeon).", "r²SCAN single point (10 atoms, 405 k-points): 25 s on 16 vCPUs (Intel Xeon).", "Together these used 46 vCPU-minutes."]}}